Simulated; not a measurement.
{"film": "amorphous In–Ga–Zn oxide (In:Ga:Zn = 1:1:2)", "defect": "an oxygen vacancy", "method": "Plane-wave PAW DFT in VASP 6.6.1, with the potentials In_d, Ga_d_GW, Zn, O and H, at 450 eV, in a periodic amorphous cell of about 72 metal atoms, made self-consistent at the one k-point (¼, ¼, ¼). Each run begins with a rough one in PBEsol, which in a charged cell gives a BRMIX warning, as it starts from neutral atoms. Every run is a single point at a structure that r²SCAN relaxed in our DFT code, in a cell that a learned potential had quenched. A defect's structure is a minimum from a search about one site. It needn't be the lowest there, nor its charge the stable one. The cell has one defect for about 100 O, and a uniform background cancels any charge. Its O are matched to the perfect film's by the least movement, which also names any vacant site, and a distance from the defect is from the nearest of that site and its H. r²SCAN and LAK are meta-GGAs, and HSE06 is a screened hybrid. A shift is a core electron's binding energy, as XPS sees it, less its element's mean in the perfect cell. An initial-state shift has no hole, and is that of the depth of r²SCAN's 1s level, for the metals too. A shift with the hole comes from the cost in total energy of taking an electron from one atom's O 1s, In 3d, Ga 2p or Zn 2p shell and out of the cell, while the valence electrons relax, without spin, and the atoms and the other core electrons are held. That cost less the 1s level's depth is set against its mean over eight O, or two atoms of that metal, drawn at random from the perfect cell, and the difference is added to the initial-state shift. A defect's cell is aligned with the perfect one on the levels of the half of the atoms that lie furthest from the defect. The atoms described are any hydroxyl's O, the nearest metal to any H on metal and, where electrons are trapped, the nearby metal or pair of metals whose spheres gain most s electrons in r²SCAN. Beside an H, those must also match the metals that hold the electrons in our DFT code. If that leaves no O or no metal, the most changed one is added, which is that within 4 Å whose 1s level the defect moves most, up or down. In, Ga and Zn count as bonded to O within 2.65, 2.35 and 2.5 Å, and to H within 2.45, 2.2 and 2.25, and H to O within 1.3.", "film's_making": "The film is modelled by 8 cubic, periodic and stoichiometric cells of 162 atoms, with no surface and no hydrogen of their own. A learned potential cooled each from a melt, at 30 K/ps from 1,900 to 700 K, at no pressure. Most compositions were cooled more slowly, but those like this one then tend to crystallise. r²SCAN relaxed the cells to zero pressure, though a cube keeps a shear stress of about 1 GPa, and aged them: it put a vacancy (neutral, and +2) or a proton at each O, or a hydride beside each metal atom, relaxed, undid that and relaxed again, and kept any form that was over 0.04 eV lower with no O–O or metal–metal bond. A wider search can still find lower ones. A sputtered or ALD film isn't made so, and its structure may differ.", "known_errors": "An initial-state shift can have the wrong sign beside a defect: in our first 450 or so defects, r²SCAN's hole added 0.4 to 1.0 eV at a hydroxyl, and took 0.3 to 1.0 eV from a metal with trapped electrons, 0.2 ± 0.1 from a hydride's metal and 0.1 ± 0.2 from an O beside a vacancy. Beside a charged defect that was alone, with no free carriers, the shifts would be roughly 0.2 eV higher for each positive charge and lower for each negative one, which can be 100% of them, and that isn't added. The few drawn atoms leave the zero of the shifts with a hole unsure by about 0.04 eV, or 8% of a shift of 0.5 eV. In five defects' cells, a cutoff of 600 eV or four k-points moved r²SCAN's shifts by at most 0.01 eV, or 2% of their mean size. Between gases, such shifts were within about 5% of those of PySCF with all electrons, though each metal had only two or three gases. No larger cell was tried, and no second code has repeated a film.", "lab_check": "Against hydroxyls' measured O 1s shifts in eight crystalline hydroxides and oxyhydroxides, r²SCAN's were 14% (0.16 eV) off on average, mostly too small, which passes our bar of 25%. LAK's and HSE06's were 12% off. In amorphous InGaZnO₄, ZnGa₂O₄ and ZnAl₂O₄, seven separations of O 1s from a metal's line, less the same in that metal's own oxide, were 92% (0.23 eV) off in r²SCAN, which misses that bar, though the sources themselves scatter by 0.1 to 0.3 eV. The shifts of metal–metal bonds in GaSe and InSe had the right sign and were 33% too small, but are too few for a test. No shift at a vacancy or a hydride was checked.", "series": "XPS shifts: oxygen vacancies in amorphous In–Ga–Zn oxide (In:Ga:Zn = 1:1:2)", "cell": {"name": "cell 4, site 85", "atoms_with_no_defect": "In18 Ga18 Zn36 O90", "side_Å": 12.73, "film's_density_g/cm³": 5.67}, "charge": "+2", "metals_about_the_vacant_site_in_the_perfect_film": "GaZn2", "atoms_within_4_Å_of_the_defect_or_described_below,_by_their_numbers_in_this_cell,_xyz_in_Å": "the vacant site: 0.00 0.00 0.00; Zn 39: -0.38 -1.13 -2.07; Zn 67: 2.42 0.65 0.25; O 121: 1.46 -1.27 -2.18; O 86: 0.61 -2.33 1.67; O 154: -0.80 0.14 2.83; Ga 20: -0.93 -1.59 2.34; O 109: 2.02 2.14 1.37; O 136: -2.49 -1.55 1.39; O 146: -2.11 -1.68 -1.94; O 74: -0.30 0.42 -3.32; O 132: 2.51 1.79 -1.35; O 141: 3.36 -0.92 0.09; Zn 54: 0.52 3.42 0.85; Zn 70: -2.53 -2.57 -0.23; O 96: -1.22 3.47 0.05", "atoms": [{"line": "O 1s of atom 141", "is": "the most changed O within 4 Å", "neighbours_(and_how_many_O_each_metal_has)": "Zn at 1.83 Å (3 O), Ga at 1.85 Å (4 O), Zn at 1.95 Å (5 O)", "from_the_defect_Å": 3.48, "in_the_perfect_film": "Ga at 1.83 Å (4 O), Zn at 1.94 Å (4 O), Zn at 1.94 Å (5 O)", "moved_from_there_Å": 0.21, "initial-state_shift_in_r²SCAN_eV": -0.1, "of_which_the_change_from_the_perfect_film_eV": 0.49, "shift_with_the_hole_eV": {"r²SCAN": -0.08, "LAK": -0.08, "HSE06": -0.1}}, {"line": "Zn 2p of atom 39", "is": "the most changed metal within 4 Å", "neighbours": "O at 1.83, 1.85 and 1.99 Å; nearest metal Ga at 2.75 Å", "from_the_defect_Å": 2.39, "in_the_perfect_film": "O at 1.92, 1.94, 1.97 and 2.02 Å; nearest metal Ga at 2.86 Å", "moved_from_there_Å": 0.5, "initial-state_shift_in_r²SCAN_eV": 1.05, "of_which_the_change_from_the_perfect_film_eV": 1.46, "shift_with_the_hole_eV": {"r²SCAN": 0.76, "LAK": 0.73, "HSE06": 0.82}}], "other_atoms_within_4_Å": {"columns": "the atom (and its neighbours), its distance from the defect in Å, its initial-state shift in r²SCAN, and the change in that from the perfect film, in eV", "rows": ["Zn 67 (3 O, was 4 O) 2.52 0.60 1.15", "O 121 (InGaZn2) 2.92 -0.05 0.46", "O 86 (InGa2) 2.93 0.36 0.36", "O 154 (Ga2Zn) 2.95 0.32 0.26", "Ga 20 (4 O) 2.98 0.43 0.55", "O 109 (InZn3) 3.24 0.25 0.37", "O 136 (InGaZn2) 3.25 0.23 0.03", "O 146 (GaZn2) 3.32 0.45 0.40", "O 74 (InGaZn2) 3.36 0.12 0.17", "O 132 (In2Zn2) 3.36 -0.42 0.14", "Zn 54 (4 O) 3.56 -0.06 0.05", "Zn 70 (4 O) 3.62 0.27 0.03", "O 96 (InZn2) 3.68 -0.46 0.01"]}, "initial-state_shifts_in_r²SCAN_of_the_cell's_89_O": {"mean_change_from_the_perfect_film_of_the_10_within_4_Å_eV": 0.27, "greatest_eV": {"here": 0.92, "at_the_same_sites_in_the_perfect_film": 0.8}, "number_over_+0.8_eV": {"here": 1, "at_the_same_sites_in_the_perfect_film": 0}}, "rough_addition_to_the_shifts_beside_the_defect_if_it_were_alone,_with_no_background_or_free_carriers,_as_a_point_charge_in_the_film's_calculated_static_permittivity_eV": 0.46, "mean_seconds_for_one_hole_on_16_vCPUs,_with_the_last_two_starting_from_r²SCAN's_orbitals": {"the start in PBEsol": 192, "r²SCAN": 360, "LAK": 334, "HSE06": 2193}, "run_times": ["r²SCAN ground state, with core levels and field gradients, in VASP, 2 runs (161 to 162 atoms): 636 to 676 s each on 16 vCPUs (AMD EPYC, Intel Xeon).", "single points with a core hole in r²SCAN, then LAK, then HSE06, in VASP, 2 runs (161 atoms): 3,072 to 3,090 s each on 16 vCPUs (AMD EPYC, Intel Xeon).", "LAK ground state, with core levels and field gradients, in VASP (161 atoms): 802 s on 16 vCPUs (AMD EPYC).", "HSE06 ground state, with core levels and field gradients, in VASP (161 atoms): 2,800 s on 16 vCPUs (Intel Xeon)."]}